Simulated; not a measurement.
{"formula": "Ba4LaTi5O15", "space_group": "C2/m", "property": "orbital make-up of the electronic states", "method": {"name": "r²SCAN+U (U = 1.4 eV on Ti), with Löwdin's projections of the states", "program": "our DFT code", "known_error": "In our tests on eleven compounds of Cr to Ni, VASP's U, which acts on other orbitals than our DFT code's, gave the d states 1 to 9 points more of the valence edge, in one made the lowest empty state another band's, and moved the d states' centre up by up to 0.4 eV and the anion's p down by up to 0.6 in the five where those were compared, while another choice of orbitals often changes a share by 10 to 60% of itself."}, "notes": ["Our DFT code projects the states on free atoms' orbitals, made orthogonal by Löwdin's method, and our own script averages over energy, so counts and shares are approximate.", "A shell's centre is the mean energy of the middle 80% of its filled states, over all its element's atoms, and its marks are the means around their 10% and 90% points. Its count includes its share of the bonds, so a formally empty shell has one too.", "What a shell has below the lowest energy that is counted, as in the 2s bands of N, O and F, is left out, so its count can be short.", "Energies are from the Fermi level, and states are counted down to −12 eV, or −17 for Ba 5p. A shell may have gaps between its marks, so its centre is a mean and needn't be a level. Weight in a distant band can pull a mark far out, and the centre too.", "The U lowers the filled states of the shell that it acts on and raises the empty ones, so these figures depend on its size.", "Densities of states are of both spins, and are converged to about 5%, except beside narrow peaks and in dips. Those at the Fermi level are averaged over about 0.1 eV, so beside a steep edge they take in its tail.", "The rest of the states lies in shells that aren't named, such as most elements' outer s, or in no orbital, as between the atoms. Most metals' empty p shells aren't projected on, so their neighbours' counts and shares take in part of that weight.", "The empty d shell of Ba is projected on for the shares, and not for the counts.", "The d shells of Ba and La are wide enough to take in part of the neighbours' states, so their weight in the filled states and at the Fermi level can be too high.", "The f shell of La is empty in the free atom, so its count is mixed in from other states, and its weight in the filled states and at the Fermi level depends much on the projection.", "These states are calculated without spin–orbit coupling, which would split Ba 5p.", "The remaining notes are on the crystal's structure and ground state.", "r²SCAN+U can choose the wrong magnetic order, or give one to a crystal that really has none."], "caution": "The crystal's structure or ground state is in some doubt; see the notes after the results.", "values": {"filled_shells": {"Ba 5p": {"electrons_per_atom": 5.9, "centre_eV": -12.91, "lower_mark_eV": -13.3, "upper_mark_eV": -10.9}, "La 5d": {"electrons_per_atom": 1.0, "centre_eV": -5.35, "lower_mark_eV": -6.6, "upper_mark_eV": -3.7}, "La 4f": {"electrons_per_atom": 0.2, "centre_eV": -4.29, "lower_mark_eV": -6.0, "upper_mark_eV": -3.0}, "Ti 3d": {"electrons_per_atom": 1.9, "centre_eV": -5.54, "lower_mark_eV": -6.7, "upper_mark_eV": -2.1}, "O 2p": {"electrons_per_atom": 5.0, "centre_eV": -4.82, "lower_mark_eV": -6.5, "upper_mark_eV": -3.3}}, "states_at_the_fermi_level_per_eV_per_atom": 0.14, "mean_states_per_eV_per_atom_in_ranges_from_the_fermi_level": {"−1.5 to 0 eV": 0.027, "−0.3 to 0 eV": 0.12, "0 to 0.3 eV": 0.24, "0 to 1.5 eV": 0.53}, "shares_at_the_fermi_level_percent": {"Ti 3d": 90, "O 2p": 6, "Ba 5d": 2, "La 4f": 1, "La 5d": 1, "the rest": 1}, "states_at_the_fermi_level_per_eV_per_atom_of_its_element": {"Ba 5d": 0.018, "La 5d": 0.024, "La 4f": 0.028, "Ti 3d": 0.63, "O 2p": 0.013}}, "structure": {"cell": {"a": 16.888, "b": 5.644, "c": 6.898, "beta": 105.68}, "sites": [["Ba", "4i", 0.2003, 0, 0.8004], ["Ba", "4i", 0.3997, 0, 0.5968], ["La", "2a", 0, 0, 0], ["Ti", "2c", 0, 0, 0.5], ["Ti", "4i", 0.1998, 0, 0.3015], ["Ti", "4i", 0.4002, 0, 0.0977], ["O", "2b", 0, 0.5, 0], ["O", "4f", 0.25, 0.25, 0.5], ["O", "4i", 0.098, 0, 0.3948], ["O", "4i", 0.2993, 0, 0.1953], ["O", "8j", 0.0481, 0.2445, 0.7075], ["O", "8j", 0.1445, 0.2445, 0.0985]], "relaxed_in": "r²SCAN+U (U = 1.4 eV on Ti)", "starting_structure": "a guess, made by putting other elements into another crystal's structure, and relaxing or resizing it with learned potentials"}, "ground_state": {"method": "r²SCAN+U", "program": "our DFT code", "energy_above_hull_meV_per_atom": 0, "magnetic_order": "ferromagnetic"}, "notes_on_the_results": {"notes": ["Within 1.5 eV of the Fermi level the density of states, per eV and atom and averaged over about 0.1 eV, is highest (0.95) at +1.30 eV. Unaveraged, it is under 0.002, as in a gap or a very light band, from about −2.83 to −0.43 eV.", "The remaining notes are on the crystal's structure and ground state.", "The electrons with a U may settle in several states, and this is the lowest that a search found in this cell.", "The ground state's Fermi level lies about 0.4 eV above a gap of about 2.4 eV, with 1 electron between them for every 25 atoms. A functional without exact exchange, or a high symmetry, can spread out a carrier that the real crystal traps.", "The crystal comes out as a metal with its U, which suits insulators: a U favours moments, and an order of charges or orbitals that would open a gap can be missed."]}, "run_times": {"this_property": ["Our DFT code, r²SCAN+U single point with density of states, 2 runs (25 atoms, 294 k-points, 1,690-point k-mesh for the density of states, spin-polarised): 5.0 to 5.3 min each on 16 vCPUs (AMD EPYC).", "Of these, the runs added for the analysis of the shells (methods run: r²SCAN+U) used 80 vCPU-minutes.", "Of these, the runs added for the analysis of the Fermi level (methods run: r²SCAN+U) used 86 vCPU-minutes.", "A calculation may also rest on runs that weren't added for it."]}}